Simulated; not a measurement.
{"step": "Ru(Me-amd)2(CO)2* → Ru(CH3NC(CH3)NCH2)(Me-amd)(CO)2* + H*", "covered_by": "Me-amd*, 3 in the cell, or 1.9 a nm²", "abbreviations": {"Me-amd": "N,N'-dimethylacetamidinate, C4H9N2"}, "face": "Ru(0001)", "about": "Part of a network of reactions for the thermal atomic layer deposition of Ru on itself. The slab was cut from the crystal at rev-vdW-DF2's lattice (a = 2.711, c = 4.276 Å), and is 6.4 Å thick, with its lowest 50% of atoms held. In rev-vdW-DF2's tests of this slab with Cl, CO and an adatom, a finer k-mesh than the energies' moved an energy of adsorption by up to 0.01 eV (0.5%), a wider cell (where the site was the same) by 0.01 eV (0.6%), and more held layers by 0.07 eV (3.3%), where the percentages are of those energies' mean size.", "method": "Plane-wave PAW DFT in our DFT code. rev-vdW-DF2 made the structures and vibrations, from starts that learned potentials proposed, and r²SCAN+rVV10, optB88-vdW and RPBE are single points on those structures. optB88-vdW is close kin to rev-vdW-DF2, so their agreement shows little. RPBE has no dispersion, so it binds large fragments too weakly, to the slab and to each other. A star marks what is adsorbed. Energies are electronic, with no zero-point energy unless they say so. PET-MAD ran with D3 dispersion. The slab is Ru100, with its lowest 50 atoms held, in a cell of 1.59 nm² by 27.5 Å, with a dipole correction. Its k-mesh is 2×2 shifted for structures and 3×3 shifted for energies, which are extrapolated from a Gaussian smearing of 0.2 eV. Each energy had a search for lower electronic states. rev-vdW-DF2's also tested for a magnet, and the other methods have spin only where it found one. In a bond or a structure the slab's atoms are marked (s) and the layer's (l), and z is from the slab's highest atom under the layer alone. Atoms count as bonded within 1.22 times the sum of their covalent radii plus 0.1 Å, and hollows of different stacking aren't told apart. Wavenumbers are with the slab held still, so by the reduced mass the stretch of a bond to one of its atoms is too low, by up to about half where that atom is much the lighter. The layer is held still too, so the stretch of a heavy atom's bond to one of its light atoms can be several times too low. The layer's copies are spectators, and whatever the equation names is added to them. Every structure has that same count, which stay whole on the slab but are arranged anew, and its energy is taken against the layer alone, as its own search arranged it, which needn't be the lowest way. What is added can squeeze the spectators into the rest of a small cell, which can cost more than on a wide face at this coverage. Only a metal atom that is added, bare or in a complex, may bond to spectators, and not if one of its ligands is their like. Any other bond to one counts as another species, and so as another step. Whether such a layer would form, or last at a process's temperature, isn't tested here. Each reactant and product is at its lowest found, in a cell of its own with the whole layer. But Ru(Me-amd)2(CO)2* was sought by landing the free molecule, so a lower form may lie behind a barrier. A path may pass through such a form, and the values still count from the given one.", "the_layer_alone_in_rev-vdW-DF2": {"copies_by_their_bonds": {"N to 1 Ru; N to 2 Ru": 2, "N to 1 Ru (×2)": 1}}, "search": "The learned potential PET-MAD began 18 scans and 40 guesses with the bonds half made, tried tops in 96 further arrangements of the spectators, and refined the lowest. A further search put DFT's top on the clean face among the spectators. Another search began from a low pose of Ru(Me-amd)2(CO)2* that DFT had relaxed. DFT tried only the lowest few paths, and a lower one may exist. Moves between sites, of the spectators too, are taken to be faster than the step.", "known_errors": ["Against 15 barriers of small molecules on Ru, Rh, Ir and NiAl, derived from measurements (three are those of functionals that match molecular beams, one of them RPBE), the mean absolute error was 0.41 eV (46% of the mean size) in rev-vdW-DF2, 0.50 (55%) in r²SCAN+rVV10, 0.35 (39%) in optB88-vdW and 0.16 (18%) in RPBE. On average rev-vdW-DF2 put the 7 from the gas 0.56 eV (77%) too low, the 5 splittings on the surface 0.29 eV (31%) too low and the 3 recombinations 0.28 eV (22%) too high. In rev-vdW-DF2, 29 differences between them of over 0.2 eV (0.87 on average) were 58% off, and 86% had the right sign. So rev-vdW-DF2 missed our pass mark (0.2 eV and 25%, with differences under 50% off and 85% right in sign). RPBE met it. Trends between faces are barely tested. No measured case had a halogen, a precursor or a large ligand, or was on Mo or a silicide.", "In all 26 whole reactions that were checked against tabulated enthalpies (of metal halides, carbonyls and RuO₄), all four methods put the way from the gaseous precursor to the film too far uphill, by a mean 1.6 to 1.9 eV a molecule (47% to 57% of the mean size). Their spread doesn't show this error, and how it's shared among the steps is unknown.", "That check is of clean faces. Among spectators only two values were checked, water's binding among O on Ru and CO's barrier to burning among O on Rh (with 0.44 of a layer, against the measured 0.5), and the mean absolute error was 0.18 eV (20% of the mean size) in rev-vdW-DF2, 0.33 (37%) in r²SCAN+rVV10, 0.18 (21%) in optB88-vdW and 0.27 (30%) in RPBE. These are too few for a pass.", "A lower arrangement may exist. A fragment that is no step's reactant has seldom had such a start.", "Of 161 random states and tops on covered faces, a search twice as long from another seed found one lower by over 0.1 eV for 29 (18%), by 1.12 eV at most, and only a higher one for 25. It found one for 1 of the 2 that had none.", "In 14 random cases with no spin in the narrower cells, VASP's r²SCAN+rVV10 gave the saddles' heights over their two ends within 0.008 eV of this program's on average (1.0% of their mean size), and 0.04 eV at worst."], "outcome": "The top is a saddle that was converged on DFT's forces, with a negative curvature along its mode. DFT relaxations from its two sides gave the structures before and after it. Those could stop at 0.05 eV/Å, so either may be a shelf and no true minimum.", "top_above_the_reactants_eV": {"covered": {"rev-vdW-DF2": 0.41, "r²SCAN+rVV10": 0.45, "optB88-vdW": 0.51, "RPBE": 0.49, "range": "0.10 eV, 22% of their mean size (0.10 eV without RPBE)"}, "clean": {"rev-vdW-DF2": 0.41, "r²SCAN+rVV10": 0.45, "optB88-vdW": 0.49, "RPBE": 0.46}}, "top_above_the_free_molecule_eV": {"covered": {"rev-vdW-DF2": -3.03, "r²SCAN+rVV10": -3.78, "optB88-vdW": -3.09, "RPBE": 2.27, "range": "6.05 eV, 199% of their mean size (0.75 eV without RPBE)", "signs": "differ, but only by RPBE's"}, "clean": {"rev-vdW-DF2": -4.31, "r²SCAN+rVV10": -5.08, "optB88-vdW": -4.12, "RPBE": -0.32}}, "rise_of_the_top_from_the_clean_face_eV": {"rev-vdW-DF2": 1.29, "r²SCAN+rVV10": 1.3, "optB88-vdW": 1.03, "RPBE": 2.59, "range": "1.56 eV, 100% of their mean size (0.27 eV without RPBE)", "signs": "agree"}, "entrance": "PET-MAD pressed the molecule through the layer onto the slab and lifted it off in several ways, and DFT relaxed only the highest point of the lowest one or two, with the height of its centre held and springs that keep its bonds from stretching far, which can raise it. A point whose layer then moved by over 0.8 Å is passed over, so the easiest way in may be lower. It lay 5.3 Å from the slab, and at -0.21 eV against the free molecule in rev-vdW-DF2. So no clear barrier over the gas was seen, but the potential may hide one further in. The layer moved by up to 0.4 Å in that relaxation, so a point further in may lie higher.", "rates": {"about": "By transition-state theory, at kT/h over the highest in free energy of the top and the two sides, with no tunnelling, diffusion or count of equivalent paths. Where two fragments meet, a constant is per site, and is to be multiplied by both coverages. The adsorbate's atoms vibrate harmonically on a rigid slab, with imaginary modes and those under 50 cm⁻¹ raised to that, which understates the entropy of what is loosely bound. They leave out the layer's own vibrations and the entropy of its arrangements. The products apart have no energy here, so no rise to them is counted.", "°C": [200, 300, 400], "forward": {"rev-vdW-DF2_zero_point_change_to_the_top_eV": -0.14, "rev-vdW-DF2_prefactor_over_the_top_at_300_°C_per_s": "5.5e+12", "log10_rate_constant_per_s": {"rev-vdW-DF2": [9.7, 10.3, 10.7], "r²SCAN+rVV10": [9.3, 10.0, 10.4], "optB88-vdW": [8.7, 9.5, 10.0], "RPBE": [9.0, 9.7, 10.2], "range": [1.0, 0.8, 0.7], "range_without_RPBE": [1.0, 0.8, 0.7]}}, "from_the_gas": {"about": "Of an ideal gas that is trapped at every collision, and then either leaves or takes this step, on 15 sites a nm². It assumes a free way to where the path begins, which may be a ready hole in the layer, so the real chance may be orders of magnitude lower.", "collisions_per_site_and_s_at_10_Pa": [4500.0, 4100.0, 3700.0], "log10_chance_per_collision_if_the_way_in_is_free": {"rev-vdW-DF2": [0.0, 0.0, 0.0], "r²SCAN+rVV10": [0.0, 0.0, 0.0], "optB88-vdW": [0.0, 0.0, 0.0], "RPBE": [-37.0, -32.9, -30.0], "range": [37.0, 32.9, 30.0], "range_without_RPBE": [0.0, 0.0, 0.0]}}}, "in_rev-vdW-DF2": {"apart": {"Ru(Me-amd)2(CO)2*": "Ru to 2 Ru; N to 1 Ru (×3); H to 1 Ru; N to 2 Ru; C to 1 Ru", "H*": "H to 3 Ru"}, "along_the_path": {"before": {"eV_against_the_top_on_the_structures_mesh": -0.42, "parting_C17–H18_Å": 1.13, "bonded": "Ru to 2 Ru; N to 1 Ru (×3); H to 1 Ru; N to 2 Ru; C to 1 Ru"}, "top": {"eV_against_the_top_on_the_structures_mesh": 0.0, "parting_C17–H18_Å": 1.5, "bonded": "Ru to 2 Ru; N to 1 Ru (×3); C to 1 Ru (×2); H to 1 Ru; N to 2 Ru"}, "after": {"eV_against_the_top_on_the_structures_mesh": -0.67, "parting_C17–H18_Å": 2.55, "bonded": "Ru to 2 Ru; N to 1 Ru (×3); C to 1 Ru (×2); H to 3 Ru; N to 2 Ru"}}, "at_the_top": {"bonds_to_the_slab_Å": {"Ru1–Ru(s)": [2.73, 2.81], "N6–Ru(s)": [2.18], "N12–Ru(s)": [2.16], "C17–Ru(s)": [2.25], "H18–Ru(s)": [1.64], "N21–Ru(s)": [2.1, 2.22], "N27–Ru(s)": [2.15], "C34–Ru(s)": [1.97]}, "own_bonds_Å": {"C2–N6": 1.46, "N6–C7": 1.33, "C7–C8": 1.52, "Ru1–N12": 2.19, "C7–N12": 1.39, "N12–C13": 1.47, "C17–N21": 1.45, "Ru1–C22": 2.14, "N21–C22": 1.42, "C22–C23": 1.51, "Ru1–N27": 2.14, "C22–N27": 1.4, "N27–C28": 1.46, "Ru1–C32": 1.85, "C32–O33": 1.18, "Ru1–C34": 2.08, "C34–O35": 1.21}, "bader_charge_e": -1.32, "bader_charges_e": {"Ru1": 0.7, "C2": 0.33, "N6": -1.06, "C7": 0.91, "C8": 0.02, "N12": -1.03, "C13": 0.32, "C17": 0.2, "N21": -1.0, "C22": 0.63, "C23": 0.03, "N27": -1.0, "C28": 0.32, "C32": 0.81, "O33": -1.16, "C34": 0.63, "O35": -1.15}, "work_function_eV": {"the_layer_alone": 3.1, "with_it": 3.19}, "wavenumbers_cm-1": "878i 60 72 98 99 115 130 134 153 173 186 192 196 205 213 220 225 239 250 257 277 294 302 320 340 346 346 376 380 387 400 411 425 433 441 472 493 505 520 527 540 545 550 555 599 637 774 777 815 930 954 986 1002 1004 1018 1060 1075 1084 1091 1094 1102 1112 1124 1132 1211 1222 1281 1292 1345 1350 1367 1384 1386 1391 1395 1408 1411 1415 1420 1435 1439 1443 1446 1451 1474 1596 1869 1999 2875 2896 2900 2924 2935 2952 2958 2965 2983 2985 3009 3010 3013 3016 3051 3056 3096", "to_the_nearest_spectators_Å": ["H20–H(l) 2.06", "H3–H(l) 2.11", "H5–C(l) 2.38"], "structure_Å": "Ru1 0.00 0.00 2.37; C2 -0.34 -4.31 3.05; H3 0.02 -5.13 2.42; H4 0.48 -4.00 3.72; H5 -1.12 -4.70 3.71; N6 -0.82 -3.23 2.20; C7 -1.37 -2.22 2.85; C8 -1.57 -2.32 4.35; H9 -1.97 -1.41 4.78; H10 -2.26 -3.15 4.58; H11 -0.62 -2.53 4.85; N12 -1.86 -1.12 2.14; C13 -2.98 -0.37 2.74; H14 -3.10 0.57 2.19; H15 -2.81 -0.09 3.79; H16 -3.93 -0.93 2.65; C17 2.32 -2.81 2.08; H18 1.64 -4.01 1.50; H19 1.61 -2.94 2.90; H20 3.32 -3.14 2.39; N21 2.28 -1.42 1.64; C22 2.09 -0.42 2.63; C23 2.76 -0.61 3.97; H24 3.82 -0.32 3.89; H25 2.30 0.01 4.75; H26 2.70 -1.65 4.30; N27 1.94 0.86 2.10; C28 2.35 1.99 2.94; H29 1.93 1.94 3.96; H30 2.01 2.92 2.46; H31 3.46 2.01 2.99; C32 -0.22 0.41 4.16; O33 -0.36 0.76 5.28; C34 -0.89 1.80 1.84; O35 -1.38 2.70 2.49; Ru(s) 0.82 -1.23 -0.02; Ru(s) -0.66 1.16 -0.01; Ru(s) -0.66 -3.54 0.05; Ru(s) -1.99 -1.22 -0.01; Ru(s) 2.07 -3.58 -0.03; Ru(s) 3.43 -1.22 -0.10; Ru(s) 2.09 1.14 -0.02; H(l) 4.83 -2.06 3.27; H(l) 1.58 -6.52 2.20; C(l) -3.19 -5.31 2.68"}}, "notes": ["In RPBE the reactant lies above the free molecule at this structure, so barriers and rates from that state mean little there."], "run_times": ["a search for a fragment's layers with the learned potential PET-MAD (220 atoms): 5,787 s on 16 vCPUs (AMD EPYC).", "anneals by molecular dynamics, and relaxations with a learned potential, and not DFT (145 atoms): 132 s on one shared H100.", "relaxations with a learned potential, and not DFT (145 atoms): 2 s on one shared H100.", "rev-vdW-DF2 relaxation of a slab in our DFT code, 4 runs (145 atoms): 208 to 431 s each on 16 vCPUs (AMD EPYC).", "rev-vdW-DF2 single point on a slab in our DFT code, with a search for lower electronic states, 3 runs (145 atoms): 214 to 959 s each on 16 vCPUs (AMD EPYC, Intel Xeon).", "a search for a fragment's poses with the learned potential PET-MAD (135 atoms): 962 s on 16 vCPUs (AMD EPYC).", "a search for a step's saddles with the learned potential PET-MAD, 4 runs (135 to 180 atoms): 1,124 to 4,610 s each on 16 vCPUs (AMD EPYC, Intel Xeon).", "a search for a fragment's poses among spectators with the learned potential PET-MAD (180 atoms): 2,569 s on 16 vCPUs (AMD EPYC).", "rev-vdW-DF2 search for a saddle and its ends in our DFT code, with the learned potential PET-MAD choosing the steps, 2 runs (180 atoms): 3,275 to 3,812 s each on 16 vCPUs (AMD EPYC).", "r²SCAN+rVV10 single point on a slab in our DFT code, with a search for lower electronic states, 2 runs (145 to 180 atoms): 513 to 819 s each on 16 vCPUs (AMD EPYC, Intel Xeon).", "optB88-vdW single point on a slab in our DFT code, with a search for lower electronic states, 2 runs (145 to 180 atoms): 237 to 496 s each on 16 vCPUs (Intel Xeon).", "RPBE single point on a slab in our DFT code, with a search for lower electronic states, 2 runs (145 to 180 atoms): 227 to 283 s each on 16 vCPUs (Intel Xeon).", "a run of our DFT code that needed more memory (180 atoms): 606 s on 16 vCPUs (Intel Xeon).", "rev-vdW-DF2 single point on a slab in our DFT code, with a search for lower electronic states (180 atoms): 476 s on 32 vCPUs (AMD EPYC).", "rev-vdW-DF2 force constants of an adsorbate by finite differences in our DFT code, 6 runs (180 atoms): 1,411 to 3,124 s each on 16 vCPUs (AMD EPYC, Intel Xeon)."]}